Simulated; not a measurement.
{"formula": "Y3AsS6", "space_group": "Cmc2_1", "property": "spontaneous polarisation and its reversal", "method": {"name": "r²SCAN, with a search for a non-polar structure from which the Berry phase could be followed, at 0 K", "program": "The DFT code, with our own scripts for that search", "known_error": "In our tests on eight crystals a second program repeated the reference's energy within about 4 meV per atom, but those references all had sound paths to their crystals, and lay less than 200 meV per atom above them."}, "notes": ["The reference was relaxed with its symmetry held, and is given with its own axes, origin and order of sites.", "The search went on to far references, which take a large shear, or a shift of over 1.2 Å for some atom or 0.56 Å as a root mean square.", "Of six far references that were found, DFT was given only the two that a learned potential, PET-OMat, chose after relaxing each itself. No value here is the potential's.", "References were sought only in the crystal's primitive cell. An antipolar order that needs a larger cell wasn't tried, and could lie far lower, even below the crystal.", "The remaining notes are on the crystal's structure and ground state.", "The gap in r²SCAN is typically 20 to 30% too narrow, by our tests."], "caution": "Some of these results are doubtful; see the notes after them.", "values": {"spontaneous_polarisation_μC_per_cm2": null, "switching_barrier_upper_bound_meV_per_atom": null, "polar_well_depth_upper_bound_meV_per_atom": null, "ideal_switching_field_upper_bound_MV_per_cm": null, "reference_energy_above_the_crystal_meV_per_atom": 193, "reference_structure": {"space_group": "C2/c", "cell": {"a": 10.4, "b": 13.52, "c": 6.653, "beta": 95.37}, "sites": [["Y", "4e", 0, 0.4061, 0.25], ["Y", "8f", 0.1933, 0.1073, 0.2653], ["As", "4e", 0, 0.8254, 0.25], ["S", "4a", 0, 0, 0], ["S", "4c", 0.25, 0.25, 0], ["S", "8f", 0.0991, 0.2613, 0.5113], ["S", "8f", 0.1628, 0.4858, 0.9938]]}}, "structure": {"cell": {"a": 10.547, "b": 13.107, "c": 6.911}, "sites": [["Y", "4a", 0, 0.0994, 0], ["Y", "8b", 0.1865, 0.3973, 0.0733], ["As", "4a", 0, 0.3207, 0.638], ["S", "4a", 0, 0.276, 0.2107], ["S", "4a", 0, 0.4753, 0.8196], ["S", "8b", 0.1628, 0.2396, 0.7875], ["S", "8b", 0.1643, 0.0242, 0.2846]], "relaxed_in": "r²SCAN", "starting_structure": "a calculated one from the Alexandria database"}, "ground_state": {"method": "r²SCAN", "program": "dft", "energy_above_hull_meV_per_atom": 62, "magnetic_order": "none"}, "notes_on_the_results": {"notes": ["No polarisation or barrier is given. The reference is a non-polar structure halfway to the reversed crystal, but it has no gap, or one under 0.15 eV, in r²SCAN (whose gaps are usually too narrow). Each atom is taken straight to a nearby place of its kind in the reversed copy, so routes on which a group turns far, and most on which layers slide, aren't tried.", "With no path to it, a reference this high says little of how firmly the crystal is polar, and no depth is given for the polar well.", "A far one, in space group P2_1/m, lies 154 meV per atom above the crystal. It gives no polarisation, since it has no gap, or one under 0.15 eV, in r²SCAN (whose gaps are usually too narrow)."]}, "run_times": {"this_property": ["r²SCAN relaxation, 6 runs (20 atoms): from 9 s (18 k-points, 5 steps) to 43 s (24 k-points, 23 steps) on 16 vCPUs (AMD EPYC), summing to 1.8 min.", "r²SCAN single point, 3 runs (20 atoms): from 9 s (90 k-points) to 15 s (200 k-points) on 16 vCPUs (AMD EPYC), summing to 37 s.", "r²SCAN single point with band energies, 4 runs (20 atoms, 54 k-points): from 10 s (bands at 13 k-points) to 17 s (bands at 74 k-points) on 16 vCPUs, summing to 56 s.", "The learned potential PET-OMat, screening of polarisation-switching paths (20 atoms, 6 paths): 20 s on 4 vCPUs (Intel Xeon).", "Together these used 55 vCPU-minutes."]}}